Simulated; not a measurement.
{"formula": "SnV2O7", "space_group": "Pa-3", "property": "elastic stiffness", "method": {"name": "r²SCAN, from the stresses under strains of about 1% with the atoms relaxed, at 0 K", "program": "dft", "known_error": "In our tests of r²SCAN on semiconductors and insulators without moments, the bulk modulus was typically 6% from the measured one (167 crystals), and the shear modulus 4%, mostly too high (57)."}, "notes": ["The constants are the independent ones, in Voigt's notation.", "The first three moduli are a polycrystal's, as Hill's means of Reuss's and Voigt's bounds, and they give the sound speeds and the Debye temperature. The hydrostatic bulk modulus is a single crystal's, in the limit of zero pressure. The minimum conductivity is Cahill's estimate of what vibrations alone would carry in the same solid fully disordered, at high temperature, and isn't the crystal's.", "An elastically stable crystal can still have unstable vibrations.", "The values leave out spin–orbit coupling.", "The remaining notes are on the crystal's structure and ground state.", "In our tests on thirteen oxides of pentavalent V, the gap in r²SCAN was from 13% narrower than the measured one to 30% wider, and more often wider."], "values": {"bulk_modulus_GPa": 67.3, "shear_modulus_GPa": 31.9, "young_modulus_GPa": 82.6, "poisson_ratio": 0.3, "elastically_stable": true, "elastic_constants_GPa": {"C11": 129, "C12": 36.6, "C44": 24.8}, "density_g_per_cm3": 3.27, "hydrostatic_bulk_modulus_GPa": 67.3, "bulk_modulus_bounds_GPa": [67.3, 67.3], "shear_modulus_bounds_GPa": [30.5, 33.3], "universal_anisotropy_index": 0.46, "bulk_over_shear_modulus": 2.11, "young_moduli_along_x_y_z_GPa": [112, 112, 112], "linear_compressibilities_along_x_y_z_per_TPa": [4.95, 4.95, 4.95], "longitudinal_sound_speed_km_per_s": 5.79, "transverse_sound_speed_km_per_s": 3.12, "mean_sound_speed_km_per_s": 3.48, "debye_temperature_K": 404, "minimum_lattice_thermal_conductivity_W_per_m_K": 1.0}, "structure": {"cell": {"a": 8.77}, "sites": [["Sn", "4a", 0, 0, 0], ["V", "8c", 0.3839, 0.3839, 0.3839], ["O", "4b", 0.5, 0.5, 0.5], ["O", "24d", 0.0616, 0.7011, 0.4033]], "relaxed_in": "r²SCAN", "starting_structure": "a calculated one from the Materials Project"}, "ground_state": {"method": "r²SCAN", "program": "dft", "energy_above_hull_meV_per_atom": 0, "magnetic_order": "none"}, "run_times": {"this_property": ["r²SCAN relaxation in a fixed cell for the elastic constants, 3 runs (40 atoms, 32 k-points): from 43 s (2 steps) to 2.9 min (5 steps) on 4 vCPUs, summing to 5.6 min."]}}